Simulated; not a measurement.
{"formula": "La2O3", "space_group": "Ia-3", "property": "a dopant's or impurity's charge states, levels and formation energy", "of": {"defect": "interstitial Au"}, "series": ["Guests between the atoms in La2O3 (Ia-3)", "Au between the atoms in different crystals"], "results": {"r²SCAN": {"method": {"name": "r²SCAN supercell at one k-point, searched from several starting structures in PBEsol, corrected for its size, and set against HSE06's band edges, with the energies of the states that are stable or nearly so from a larger supercell of 160 atoms", "program": "VASP 6.6.1 for the supercells and the alignment of the band edges, and our DFT code for the host's permittivities, gap in HSE06 and competing phases, with our own scripts for the search, the relaxations and the size correction", "known_error": "As it's run here, against 10 measured levels of interstitials (all in Si or Ge), this method was 0.08 eV off on average, or 7% of the gap (18% at worst), where guessing mid-gap is 27% off. Any that it didn't find in the gap (2) count as at its edge. That passed our mark. As it's run here, against 33 measured levels of 4d and 5d metals on a site (21 in Si or Ge), this method was 0.18 eV off on average, or 14% of the gap (35% at worst), and mostly too high, where guessing mid-gap is 26% off. Any that it didn't find in the gap (5) count as at its edge. That passed our mark. The tests of the method as it's run here weren't blind: the calculation, and our rules for which values count, were refined after results on those cases had been seen, though nothing was fitted to them. Formation energies were checked only for 8 interstitial 3d metals in Si, and were 0.43 eV (16%) from measured ones on average, and mostly too low.", "formation_energies": "They are VASP's, all lowered by 0.01 eV, which is our DFT code's difference from it on single points at a charge of +1, each with its own elements. That is because VASP's PAW files here are lighter. At a charge of +5 the shifted energy still lies about 0.17 eV above our DFT code's."}, "values": {"host_band_gap_in_HSE06_eV": 4.92, "stable_charges": [3, 1, -1], "further_charges_may_be_stable": true, "transition_levels": [{"charges": "+3/+1", "above_valence_band_eV": 1.15, "below_conduction_band_eV": 3.77}, {"charges": "+1/-1", "above_valence_band_eV": 2.97, "below_conduction_band_eV": 1.95}], "formation_energy_with_fermi_level_at_valence_band_top_eV": {"+3": -1.86, "+2": -0.41, "+1": 0.44, "0": 3.97, "-1": 6.38}, "formation_energy_with_fermi_level_in_mid_gap_eV": 2.9, "growth_for_these_energies": {"favours_the_defect": "most", "chemical_potentials_from_elements_at_0_K_eV": {"Au": 0.0}, "in_equilibrium_with": ["elemental Au"]}, "capture_of_a_carrier": {"charge_before": 3, "captures": "electron", "zero_phonon_line_eV": 3.47, "relaxation_energy_eV": 1.48, "mean_phonon_energy_meV": 58, "huang_rhys_factor": 25.6, "classical_barrier_to_nonradiative_capture_eV": 0.67, "emission_peak_if_radiative_eV": 1.99, "emission_width_at_300_K_eV": 0.77}}, "bader_charges": {"method": "Bader's partition of r²SCAN's density in our DFT code, on VASP's structures and spins, in units of e. They are usually much smaller than formal charges.", "by_the_cell's_charge": {"+5": {"guest": 1.46, "nearest_neighbours": [{"element": "O", "count": 6, "mean_charge": -1.11, "in_the_perfect_crystal": -1.4}]}, "+4": {"guest": 1.06, "nearest_neighbours": [{"element": "O", "count": 4, "mean_charge": -1.15, "in_the_perfect_crystal": -1.4}]}, "+3": {"guest": 0.95, "nearest_neighbours": [{"element": "O", "count": 4, "mean_charge": -1.17, "in_the_perfect_crystal": -1.4}]}, "+1": {"guest": 0.22, "nearest_neighbours": [{"element": "O", "count": 2, "mean_charge": -1.2, "in_the_perfect_crystal": -1.4}]}, "−1": {"guest": -0.66, "nearest_neighbours": [{"element": "La", "count": 3, "mean_charge": 2.01, "in_the_perfect_crystal": 2.1}, {"element": "O", "count": 2, "mean_charge": -1.34, "in_the_perfect_crystal": -1.4}]}, "−2": {"guest": -0.69, "nearest_neighbours": [{"element": "La", "count": 3, "mean_charge": 1.89, "in_the_perfect_crystal": 2.1}, {"element": "O", "count": 3, "mean_charge": -1.36, "in_the_perfect_crystal": -1.4}]}, "−3": {"guest": -0.7, "nearest_neighbours": [{"element": "La", "count": 3, "mean_charge": 1.88, "in_the_perfect_crystal": 2.1}, {"element": "O", "count": 3, "mean_charge": -1.37, "in_the_perfect_crystal": -1.4}]}}}, "second_code": {"method": "Our DFT code repeated the stable states in r²SCAN as single points on VASP's structures and spins, with its own PAW files and its own energies of the elements. It then searched each for a lower electronic state, with the spin free and the atoms held. The structures, the band edges, any change in a larger supercell and any hydrogen-like estimate are taken from the first calculation, so those aren't checked.", "levels_above_valence_band": {"(+3/+1)": {"VASP_eV": 1.15, "dft_eV": 1.19, "difference_as_percent_of_the_gap": 0.7}, "(+1/−1)": {"VASP_eV": 2.97, "dft_eV": 2.98, "difference_as_percent_of_the_gap": 0.2}}, "formation_energy_from_the_elements_in_mid_gap": {"VASP_eV": 2.91, "dft_eV": 2.9, "difference_as_percent": -0.2}, "search_by_charge": {"+5": "It found no state more than 0.05 eV lower.", "+4": "It found no state more than 0.05 eV lower.", "+3": "It found no state more than 0.05 eV lower.", "+1": "It found no state more than 0.05 eV lower.", "−1": "It found no state more than 0.05 eV lower.", "−2": "It found no state more than 0.05 eV lower.", "−3": "It found no state more than 0.05 eV lower."}}, "g0w0": {"method": "Our DFT code ran G₀W₀ from r²SCAN, without spin–orbit coupling, on the host's own cell, with a k-mesh of 2×2×2, and on the defect's closed shells, with the supercell's 80 sites and one k-point. A closed shell's quasiparticle gives the level with the atoms held, and our own code corrects that for the cell's size, taking its charge as a point. VASP's energy of the relaxation that follows is added where an electron leaves, and subtracted where one arrives. A level that takes several electrons at once is the mean of its steps. These levels weren't converged in the cell's size or checked against measurements, and a d or f level can depend strongly on the functional from which G₀W₀ starts.", "host's_gap_eV": 5.26, "levels": {"(+1/−1)": {"r²SCAN's_level_as_percent_of_HSE06's_gap": 60, "G₀W₀'s_level_above_its_valence_band_eV": 3.18, "as_percent_of_its_gap": 60, "steps": [{"from_charge": 1, "to_charge": 0, "G₀W₀'s_level_with_the_atoms_held_eV": 5.13, "r²SCAN's_relaxation_energy_eV": 1.27, "change_in_a_larger_supercell_eV": -0.01}, {"from_charge": -1, "to_charge": 0, "G₀W₀'s_level_with_the_atoms_held_eV": 1.42, "r²SCAN's_relaxation_energy_eV": 1.11, "change_in_a_larger_supercell_eV": -0.02}]}}}}, "HSE06": {"method": {"name": "HSE06 supercell at one k-point, with the atoms relaxed from where r²SCAN left them after a search in PBEsol, and also from where the other hybrid did, and corrected for its size, with r²SCAN's changes of energy in a larger supercell of 160 atoms", "program": "Our DFT code, after the semilocal runs in VASP 6.6.1, with our own scripts for the search, the relaxations and the size correction", "known_error": "As it's run here, against 9 measured levels of interstitials (all in Si or Ge), this method was 0.13 eV off on average, or 12% of the gap (28% at worst), where guessing mid-gap is 26% off. Any that it didn't find in the gap (2) count as at its edge. That missed our pass mark, since it lacked over a fifth of the levels. It gave no value for 1 more. As it's run here, against 33 measured levels of 4d and 5d metals on a site (21 in Si or Ge), this method was 0.12 eV off on average, or 10% of the gap (32% at worst), and mostly too high, where guessing mid-gap is 26% off. Any that it didn't find in the gap (6) count as at its edge. That passed our mark. The tests of the method as it's run here weren't blind: the calculation, and our rules for which values count, were refined after results on those cases had been seen, though nothing was fitted to them."}, "values": {"host_band_gap_eV": 4.94, "stable_charges": null, "transition_levels": [{"charges": "+5/+3", "above_valence_band_eV": null, "below_conduction_band_eV": null}, {"charges": "+3/+1", "above_valence_band_eV": 1.2, "below_conduction_band_eV": 3.74}, {"charges": "+1/-1", "above_valence_band_eV": 3.12, "below_conduction_band_eV": 1.82}]}}, "DD-RSH-CAM": {"method": {"name": "DD-RSH-CAM supercell at one k-point, with the atoms relaxed from where r²SCAN left them after a search in PBEsol, and also from where the other hybrid did, and corrected for its size, with r²SCAN's changes of energy in a larger supercell of 160 atoms", "program": "Our DFT code, after the semilocal runs in VASP 6.6.1, with our own scripts for the search, the relaxations and the size correction", "known_error": "As it's run here, against 9 measured levels of interstitials (all in Si or Ge), this method was 0.23 eV off on average, or 20% of the gap (54% at worst), and mostly too high, where guessing mid-gap is 26% off. Any that it didn't find in the gap (2) count as at its edge. That missed our pass mark, since it lacked over a fifth of the levels. It gave no value for 1 more. As it's run here, against 31 measured levels of 4d and 5d metals on a site (21 in Si or Ge), this method was 0.17 eV off on average, or 13% of the gap (32% at worst), and mostly too high, where guessing mid-gap is 25% off. Any that it didn't find in the gap (6) count as at its edge. That passed our mark. It gave no value for 2 more. The tests of the method as it's run here weren't blind: the calculation, and our rules for which values count, were refined after results on those cases had been seen, though nothing was fitted to them."}, "values": {"host_band_gap_eV": 6.22, "stable_charges": null, "transition_levels": [{"charges": "+5/+4", "above_valence_band_eV": null, "below_conduction_band_eV": null}, {"charges": "+4/+3", "above_valence_band_eV": null, "below_conduction_band_eV": null}, {"charges": "+3/+1", "above_valence_band_eV": 2.07, "below_conduction_band_eV": 4.15}, {"charges": "+1/-1", "above_valence_band_eV": 4.06, "below_conduction_band_eV": 2.16}]}}}, "agreement": "This defect has no settled list of stable charges in HSE06 or DD-RSH-CAM, so the functionals aren't compared on those, or on whether it has donor or acceptor levels. Of the levels that can be compared, (+3/+1) differs most: r²SCAN, HSE06 and DD-RSH-CAM put it 23%, 24% and 33% of the way up their gaps, and differ by 10% of the gap. Levels that aren't settled in HSE06 and DD-RSH-CAM are left out of this comparison, and may differ more. These results aren't independent: the hybrids start from r²SCAN's structures and spins, or from each other's, and try no other charge, and r²SCAN takes HSE06's band edges.", "formation_energy_from_the_elements_in_mid_gap": {"about": "The guest comes from its element at 0 K, and any atom that it replaces returns to its own, so no compound limits their chemical potentials. The Fermi level is in the middle of HSE06's gap, and each method has its own lowest charge there. The elements have r²SCAN's structures and magnetic orders in each method, but for weak moments and moves worth under 0.05 eV, and any change that r²SCAN found in a larger supercell is added in each. Unless it's noted otherwise, the r²SCAN and rev-vdW-DF2 values are VASP's, shifted by our DFT code's difference from it on single points in r²SCAN. The HSE06 value comes from the same code and supercells as its levels, with no dispersion forces. The rev-vdW-DF2 value comes from single points in VASP on r²SCAN's structures and spins, at each charge within 0.5 eV of the lowest in r²SCAN. HSE06's and rev-vdW-DF2's formation energies haven't been checked against measurements.", "r²SCAN": {"program": "VASP, shifted towards our DFT code", "charge": 1, "energy_eV": 2.9}, "HSE06": {"program": "our DFT code", "charge": 1, "energy_eV": 2.99, "by_charge_with_fermi_level_at_valence_band_top_eV": {"+3": -1.89, "+1": 0.51, "−1": 6.75}}, "rev-vdW-DF2": {"program": "VASP, shifted towards our DFT code", "charge": 1, "energy_eV": 2.98}, "agreement": {"on_the_sign": "they agree", "spread_eV": 0.09, "spread_as_percent_of_the_mean_size": 3}}, "explaining_quantities": {"about": "These are for the first supercell, and the charges that came out stable, except those whose energy is only an estimate. Each functional relaxes from the last one's structure, and stops once it's predicted to gain under 8 meV more (16 in r²SCAN, after its first step), so distances may be a few hundredths of an Å off its own minimum, or still the last one's. One k-point can split bonds that should be equal, by as much as 6% for a soft centre in a narrow gap, and so a splitting of that size doesn't show a real distortion. A guest's move off its site may be false too. Orbitals are Kohn–Sham ones at the supercell's one k-point, which misses the band edges, and count from that functional's own valence-band top with no correction for the cell's charge, so they aren't transition levels. The nearest atoms needn't all be bonded.", "host_band_edges_on_r²SCAN's_structure_with_the_mean_potentials_aligned": {"r²SCAN": {"valence_band_top_eV": 0.0, "conduction_band_bottom_eV": 3.9}, "HSE06": {"valence_band_top_eV": -0.68, "conduction_band_bottom_eV": 4.25}}, "host_static_permittivity_in_r²SCAN_principal_values": [17.3, 17.3, 17.3], "r²SCAN": {"moments_and_shares": "within VASP's atomic spheres", "by_charge": {"+5": {"is_settled": false, "nearest_atoms_Å": {"O": [2.06, 2.06, 2.06, 2.06, 2.06, 2.06]}, "largest_move_of_a_host_atom_Å": 0.51, "the_cell's_moment_μB": 0, "highest_filled_orbital": {"eV": -0.15, "percent_on_the_guest": 0}, "lowest_empty_orbital": {"eV": 1.35, "percent_on_the_guest": 40}}, "+4": {"is_settled": false, "nearest_atoms_Å": {"O": [2.06, 2.06, 2.06, 2.06, 2.55, 2.55]}, "largest_move_of_a_host_atom_Å": 0.5, "the_cell's_moment_μB": 1, "moment_on_the_guest_μB": 0.18, "highest_filled_orbital": {"eV": -0.14, "percent_on_the_guest": 0}, "lowest_empty_orbital": {"eV": 0.53, "percent_on_the_guest": 24}}, "+3": {"nearest_atoms_Å": {"O": [2.06, 2.06, 2.06, 2.06]}, "largest_move_of_a_host_atom_Å": 0.49, "the_cell's_moment_μB": 0, "highest_filled_orbital": {"eV": 0.15, "percent_on_the_guest": 14}, "lowest_empty_orbital": {"eV": 1.93, "percent_on_the_guest": 46}}, "+1": {"nearest_atoms_Å": {"O": [2.0, 2.0, 2.92], "La": [2.77]}, "largest_move_of_a_host_atom_Å": 0.45, "the_cell's_moment_μB": 0, "highest_filled_orbital": {"eV": -0.08, "percent_on_the_guest": 5}, "lowest_empty_orbital": {"eV": 3.87, "percent_on_the_guest": 17}}, "-1": {"nearest_atoms_Å": {"O": [2.53, 2.53, 3.12], "La": [2.77, 2.77, 3.08, 3.13]}, "largest_move_of_a_host_atom_Å": 2.48, "the_cell's_moment_μB": 0, "highest_filled_orbital": {"eV": 1.08, "percent_on_the_guest": 38}, "lowest_empty_orbital": {"eV": 3.98, "percent_on_the_guest": 14}}, "-2": {"is_settled": false, "nearest_atoms_Å": {"O": [2.54, 2.58, 3.09], "La": [2.76, 2.78, 3.07, 3.17]}, "largest_move_of_a_host_atom_Å": 2.47, "the_cell's_moment_μB": 1, "moment_on_the_guest_μB": 0.01, "highest_filled_orbital": {"eV": 3.25, "percent_on_the_guest": 5}, "lowest_empty_orbital": {"eV": 4.04, "percent_on_the_guest": 13}}, "-3": {"is_settled": false, "nearest_atoms_Å": {"O": [2.55, 2.58, 3.09, 3.17], "La": [2.79, 2.8, 3.09, 3.13]}, "largest_move_of_a_host_atom_Å": 2.5, "the_cell's_moment_μB": 2, "moment_on_the_guest_μB": 0.02, "highest_filled_orbital": {"eV": 3.24, "percent_on_the_guest": 2}, "lowest_empty_orbital": {"eV": 4.04, "percent_on_the_guest": 8}}}}, "HSE06": {"moments_and_shares": "Hirshfeld's and Voronoi's, in our DFT code", "by_charge": {"+5": {"is_settled": false, "nearest_atoms_Å": {"O": [2.03, 2.03, 2.03, 2.03, 2.03, 2.03]}, "largest_move_of_a_host_atom_Å": 0.54, "the_cell's_moment_μB": 0, "highest_filled_orbital": {"eV": -0.14, "percent_on_the_guest": 0}, "lowest_empty_orbital": {"eV": 2.81, "percent_on_the_guest": 33}}, "+3": {"is_settled": false, "nearest_atoms_Å": {"O": [2.03, 2.03, 2.03, 2.03]}, "largest_move_of_a_host_atom_Å": 0.51, "the_cell's_moment_μB": 0, "highest_filled_orbital": {"eV": 0.18, "percent_on_the_guest": 11}, "lowest_empty_orbital": {"eV": 3.37, "percent_on_the_guest": 38}}, "+1": {"is_settled": false, "nearest_atoms_Å": {"O": [1.98, 1.98, 2.93], "La": [2.77]}, "largest_move_of_a_host_atom_Å": 0.45, "the_cell's_moment_μB": 0, "highest_filled_orbital": {"eV": -0.08, "percent_on_the_guest": 13}, "lowest_empty_orbital": {"eV": 4.83, "percent_on_the_guest": 21}}, "-1": {"is_settled": false, "nearest_atoms_Å": {"O": [2.49, 2.5], "La": [2.79, 2.79, 3.11, 3.11]}, "largest_move_of_a_host_atom_Å": 2.49, "the_cell's_moment_μB": 0, "highest_filled_orbital": {"eV": 1.61, "percent_on_the_guest": 43}, "lowest_empty_orbital": {"eV": 4.98, "percent_on_the_guest": 17}}, "-2": {"is_settled": false, "nearest_atoms_Å": {"O": [2.54, 2.56, 3.08], "La": [2.77, 2.78, 3.08, 3.16]}, "largest_move_of_a_host_atom_Å": 2.48, "the_cell's_moment_μB": 1, "moment_on_the_guest_μB": 0.02, "highest_filled_orbital": {"eV": 3.81, "percent_on_the_guest": 3}, "lowest_empty_orbital": {"eV": 5.02, "percent_on_the_guest": 19}}, "-3": {"is_settled": false, "nearest_atoms_Å": {"O": [2.53, 2.56, 3.1], "La": [2.8, 2.8, 3.11, 3.11]}, "largest_move_of_a_host_atom_Å": 2.52, "the_cell's_moment_μB": 2, "moment_on_the_guest_μB": 0.02, "highest_filled_orbital": {"eV": 3.75, "percent_on_the_guest": 2}, "lowest_empty_orbital": {"eV": 5.0, "percent_on_the_guest": 17}}}}, "DD-RSH-CAM": {"moments_and_shares": "Hirshfeld's and Voronoi's, in our DFT code", "by_charge": {"+5": {"is_settled": false, "nearest_atoms_Å": {"O": [2.0, 2.0, 2.0, 2.0, 2.0, 2.0]}, "largest_move_of_a_host_atom_Å": 0.56, "the_cell's_moment_μB": 0, "highest_filled_orbital": {"eV": -0.15, "percent_on_the_guest": 0}, "lowest_empty_orbital": {"eV": 4.5, "percent_on_the_guest": 33}}, "+4": {"is_settled": false, "nearest_atoms_Å": {"O": [2.0, 2.0, 2.01, 2.01]}, "largest_move_of_a_host_atom_Å": 0.57, "the_cell's_moment_μB": 1, "moment_on_the_guest_μB": 0.07, "highest_filled_orbital": {"eV": -0.04, "percent_on_the_guest": 4}, "lowest_empty_orbital": {"eV": 3.55, "percent_on_the_guest": 10}}, "+3": {"is_settled": false, "nearest_atoms_Å": {"O": [2.01, 2.01, 2.01, 2.01]}, "largest_move_of_a_host_atom_Å": 0.53, "the_cell's_moment_μB": 0, "highest_filled_orbital": {"eV": 0.21, "percent_on_the_guest": 10}, "lowest_empty_orbital": {"eV": 5.11, "percent_on_the_guest": 37}}, "+1": {"is_settled": false, "nearest_atoms_Å": {"O": [1.98, 1.98, 2.96], "La": [2.75]}, "largest_move_of_a_host_atom_Å": 0.48, "the_cell's_moment_μB": 0, "highest_filled_orbital": {"eV": -0.04, "percent_on_the_guest": 16}, "lowest_empty_orbital": {"eV": 6.09, "percent_on_the_guest": 22}}, "-1": {"is_settled": false, "nearest_atoms_Å": {"O": [2.48, 2.5], "La": [2.79, 2.8, 3.1]}, "largest_move_of_a_host_atom_Å": 2.49, "the_cell's_moment_μB": 0, "highest_filled_orbital": {"eV": 2.12, "percent_on_the_guest": 46}, "lowest_empty_orbital": {"eV": 6.29, "percent_on_the_guest": 15}}, "-2": {"is_settled": false, "nearest_atoms_Å": {"O": [2.52, 2.55, 3.09], "La": [2.8, 2.8, 3.11, 3.15]}, "largest_move_of_a_host_atom_Å": 2.5, "the_cell's_moment_μB": 1, "moment_on_the_guest_μB": 0.02, "highest_filled_orbital": {"eV": 4.26, "percent_on_the_guest": 3}, "lowest_empty_orbital": {"eV": 6.35, "percent_on_the_guest": 13}}, "-3": {"is_settled": false, "nearest_atoms_Å": {"O": [2.52, 2.55, 3.11], "La": [2.81, 2.81, 3.1, 3.13]}, "largest_move_of_a_host_atom_Å": 2.53, "the_cell's_moment_μB": 2, "moment_on_the_guest_μB": 0.02, "highest_filled_orbital": {"eV": 4.25, "percent_on_the_guest": 3}, "lowest_empty_orbital": {"eV": 6.3, "percent_on_the_guest": 12}}}}}, "structure": {"host": {"relaxed_in": "r²SCAN", "relaxed_by": "our DFT code", "cell": {"a": 11.379}, "sites": [["La", "8a", 0, 0, 0], ["La", "24d", 0.2789, 0, 0.25], ["O", "48e", 0.102, 0.1393, 0.6285]], "starting_structure": "a calculated one from the Materials Project"}, "defect_in_r²SCAN": {"supercell_vectors_Å": [[0.0, 0.0, -11.379], [0.0, 11.379, 0.0], [11.379, 0.0, 0.0]], "the_16_nearest_atoms_from_the_guest_by_charge_Å": {"+5, not settled": [["O", -1.35, -0.9, -1.27], ["O", 1.35, 0.9, 1.26], ["O", -1.27, 1.35, 0.9], ["O", 1.26, -1.35, -0.9], ["O", 0.9, 1.26, -1.35], ["O", -0.9, -1.27, 1.35], ["La", 0.25, 3.15, 0.05], ["La", -0.05, 0.25, 3.15], ["La", -0.25, -3.15, -0.05], ["La", 3.15, 0.05, -0.25], ["La", -3.15, -0.05, 0.25], ["La", 0.05, -0.25, -3.15], ["O", 1.23, -1.42, 4.08], ["O", 4.08, -1.24, 1.42], ["O", 1.42, -4.09, 1.23], ["O", -1.42, 4.08, -1.24]], "+4, not settled": [["O", 1.26, -1.34, -0.93], ["O", -1.37, -0.94, -1.21], ["O", 1.37, 0.94, 1.21], ["O", -1.26, 1.34, 0.93], ["O", 1.25, 1.47, -1.66], ["O", -1.25, -1.47, 1.66], ["La", -0.32, -3.08, 0.04], ["La", 0.32, 3.08, -0.04], ["La", 0.07, -0.24, -3.09], ["La", -0.07, 0.24, 3.09], ["La", 3.13, 0.07, -0.3], ["La", -3.13, -0.07, 0.3], ["O", 1.4, -4.05, 1.25], ["O", -1.39, 4.05, -1.25], ["O", 4.05, -1.23, 1.41], ["O", -4.05, 1.23, -1.41]], "+3": [["O", -1.38, -0.95, -1.19], ["O", 1.38, 0.95, 1.19], ["O", -1.25, 1.34, 0.94], ["O", 1.25, -1.34, -0.94], ["O", 1.35, 1.54, -1.82], ["O", -1.35, -1.54, 1.82], ["La", -0.37, -3.03, 0.13], ["La", 0.37, 3.03, -0.13], ["La", 0.1, -0.19, -3.05], ["La", -0.11, 0.19, 3.05], ["La", 3.1, 0.09, -0.35], ["La", -3.11, -0.1, 0.35], ["O", 4.03, -1.22, 1.39], ["O", -4.03, 1.22, -1.39], ["O", 1.38, -4.04, 1.27], ["O", -1.38, 4.04, -1.26]], "+1": [["O", 0.46, -1.33, -1.42], ["O", 0.49, 1.33, 1.41], ["La", 2.77, 0.01, 0.01], ["O", -2.01, -1.57, 1.42], ["O", -2.01, 1.59, -1.41], ["La", -0.95, -2.98, -0.31], ["La", -0.96, -0.05, -3.0], ["La", -0.94, 2.99, 0.32], ["La", -0.96, 0.06, 3.01], ["O", -2.5, -1.49, -1.68], ["O", -2.49, 1.51, 1.69], ["La", -3.38, 0.01, 0.0], ["O", 3.34, 1.48, -1.71], ["O", 3.34, -1.47, 1.73], ["O", 3.72, -1.59, -1.38], ["O", 3.73, 1.6, 1.4]], "-1": [["O", 1.31, -0.21, 2.15], ["O", 1.27, 2.1, -0.61], ["La", -0.41, 1.05, -2.53], ["La", -0.47, -2.51, 1.08], ["La", -2.87, 0.81, 0.77], ["O", -1.97, 2.2, -1.02], ["La", 2.94, 0.82, 0.7], ["O", -1.96, -0.77, 2.38], ["O", -1.5, 2.34, 2.13], ["O", 0.97, -3.39, -0.6], ["O", 1.23, -0.57, -3.37], ["La", -0.31, 3.6, 0.38], ["La", -0.32, 0.72, 3.56], ["O", -1.88, -3.26, -0.57], ["La", 2.45, -2.32, -2.08], ["O", 3.85, -0.66, -0.98]], "-2, not settled": [["O", 1.31, 2.11, -0.54], ["O", 1.37, -0.26, 2.17], ["La", -0.4, 1.08, -2.51], ["La", -0.42, -2.5, 1.14], ["La", -2.84, 0.82, 0.81], ["O", -1.95, 2.21, -0.91], ["La", 2.97, 0.81, 0.75], ["O", -1.93, -0.78, 2.42], ["O", -1.47, 2.36, 2.14], ["O", 1.03, -3.36, -0.55], ["La", -0.27, 3.6, 0.42], ["La", -0.28, 0.72, 3.56], ["O", 1.29, -0.58, -3.37], ["O", -1.84, -3.26, -0.52], ["La", 2.5, -2.32, -2.05], ["O", 3.87, -0.67, -0.93]], "-3, not settled": [["O", 1.28, 2.13, -0.55], ["O", 1.35, -0.22, 2.19], ["La", -0.49, -2.53, 1.08], ["La", -0.45, 1.07, -2.55], ["O", -1.98, 2.18, -0.93], ["La", -2.89, 0.79, 0.77], ["La", 2.93, 0.83, 0.75], ["O", -1.95, -0.8, 2.37], ["O", -1.51, 2.34, 2.12], ["O", 0.99, -3.37, -0.57], ["La", -0.31, 3.6, 0.41], ["La", -0.32, 0.71, 3.55], ["O", 1.24, -0.58, -3.37], ["O", -1.89, -3.28, -0.56], ["La", 2.46, -2.32, -2.07], ["O", 3.81, -0.66, -0.93]]}}}, "notes": {"on all the methods": ["Charges from +5 to −3 were calculated, in a supercell of 80 atoms whose images lie 11.4 Å apart. There, at one mean-value k-point, away from Γ, VASP relaxed 161 defect structures with PBEsol, and then, with r²SCAN, the best at each charge that the defect held. A relaxation stops, often at its first step in the second functional, once it is predicted to gain under 4 meV more in the first or 8 meV in the second (16 after its first step), and that gain is counted. One that runs out of steps may have up to 50 meV left. The size correction (after Kumagai and Oba) uses a static permittivity of 17.3. Of the structures in PBEsol, 108 began from random places, at charges of +5, +4, +3, +2, +1, 0, −1, −2 and −3, and 13 of these came to no usable end. Where PBEsol left other forms near the best there, the lowest few were relaxed in r²SCAN too. Last, twelve in PBEsol began from the best structure of a nearby charge. That stage, with its finds carried to nearby charges, lowered the first supercell's own state by 0.08 eV at 0, 0.35 eV at −1, 0.41 eV at −2 and 0.85 eV at −3.", "Only its likeliest places and some random ones were calculated, so a lower one may have been missed.", "A guest that takes a host atom's site, and leaves that atom between the others, can count as this defect too, but the search often misses such forms. The values aren't compared with those of the two as separate defects, which may cost less.", "Only the nearest neighbours are listed, so longer bonds may be left out.", "Every value leaves out spin–orbit coupling, which in r²SCAN hardly changes the host's gap. It is strong in the 5d shell of Au, so any level or spin that involves that shell is less sure.", "The host was relaxed with its symmetry kept. On a coarser k-mesh that both codes took, VASP's gap with the supercell's PAW files differs from our DFT code's in HSE06 by +0.018 eV (+0.4%), and in DD-RSH-CAM by −0.001 eV (+0.0%).", "DD-RSH-CAM's share of exact exchange comes from the electronic permittivity in r²SCAN, and wasn't made self-consistent. Fitted to the screening in the random-phase approximation on r²SCAN's bands, its inverse range is 1.35 Å⁻¹.", "The search can still miss a lower structure. In 91 settled defects of a random sample, twelve further random starting structures at each charge that they held lowered the least energy at some Fermi level by over 0.1 eV in 11, in r²SCAN's first supercell. The median of those falls was 0.4 eV (17% of the gap), and the largest 1.9 eV. Counting unstable charges too, 27 of 424 states fell by over 0.1 eV. This record's values include no such further random structures.", "At a charge of 0, −1 and −2, the stage with random starts replaced the search's earlier state, for a gain of under 0.5 eV. That earlier state didn't go on to any larger supercell or hybrid, where it could be the lower. ", "To scale any error here, 0.1 eV is 2% of this crystal's gap in HSE06. The tests and other runs of ours that the methods' notes cite mostly used earlier builds of the programs."], "on r²SCAN": ["Aligned by the mean electrostatic potential, HSE06's valence-band top lies 0.67 eV below r²SCAN's, and its conduction-band bottom 0.35 eV above r²SCAN's, whose gap is 3.90 eV with the supercell's settings. Unless it is said below, a deep level stays put while those edges move, so its depth changes by that edge's shift.", "With r²SCAN, VASP also relaxed the states that are stable or nearly so in a larger supercell, of 160 atoms whose images lie 16.1 Å apart, and corrected them likewise. That changed their energies by +0.19 eV at +5, +0.12 eV at +4, +0.05 eV at +3, 0.00 eV at +2, 0.00 eV at +1, −0.01 eV at 0, −0.03 eV at −1, −0.05 eV at −2 and 0.00 eV at −3. The results include those changes, while the structures and the relaxation that follows a capture are the first cell's. Any other charge takes the change of the nearest one that was repeated. Counting from the valence-band top, the first cell alone gave (+5/+4) at 0.28 eV; (+4/+3) at 0.41 eV; (+3/+1) at 1.18 eV; (+1/−1) at 2.99 eV; (−1/−2) at 4.51 eV; (−2/−3) at 4.72 eV. Not all of that is settled.", "The level (+3/+1) takes more than one electron at once (negative U), and there the charge +2 lies 0.30 eV higher. The level (+1/−1) takes more than one electron at once (negative U), and there the charge 0 lies 0.56 eV higher.", "At a charge of +3, it has 4 O at 2.06 Å. At a charge of +4, with one unpaired electron and 80% of the atoms' spin on two O and one Au, it has 4 O at 2.06 Å. At a charge of +1, it has 2 O at 2.00 Å. At a charge of +5, it has 6 O at 2.06 Å. At a charge of −1, it has 2 O at 2.53 Å and 3 La at 2.77 to 3.08 Å, and one O atom has moved 2.5 Å away from it.", "At a charge of +3 the defect can capture an electron from the conduction-band bottom, which frees 3.47 eV. The atoms then move, by 2.9 amu^½ Å in mass-weighted distance, and give 1.48 eV to phonons, so the emission peaks at 1.99 eV. Of that relaxation, 0.31 eV is the correction for the cell's size, mostly for the ions' polarisation beyond it. The motion and its forces are only those within the cell. By the forces that set off that motion, the phonons' mean energy is 58 meV, and so the Huang–Rhys factor is 26. That makes the band 0.69 eV wide at half its height in the cold, and 0.77 eV at 300 K. The two states' parabolas cross 0.67 eV up, which is the classical barrier to capture without light. Any error in HSE06's gap passes into these energies. This capture is at the level (+3/+2), 1.46 eV above the valence-band top and 3.47 eV below the conduction-band bottom. That isn't among the levels above, since the state at a charge of +2 misses being stable by 0.30 eV where it comes nearest. In that state, with one unpaired electron and 37% of the atoms' spin on one Au, it has 6 O at 2.25 to 2.69 Å. Stiff modes rule the phonons' mean energy, so the Huang–Rhys factor is a lower bound. This isn't the light of a transition within Au's own d or f shells, which wasn't calculated. In our tests of an earlier version of this method in GaN, emission peaks were 0.15 to 0.9 eV too low, or 4 to 26% of its gap.", "Where Au has a partly filled d or f shell, its levels are less sure, since r²SCAN misplaces such a shell. Much of the conduction-band bottom lies on La, whose 4f levels r²SCAN misplaces, so the defect's levels are less sure than usual. At a charge of +5 the correction for the cell's size is 3.1 eV. It takes the charge as a point, and hasn't been tested here at so high a charge, so what rests on that state is less sure than usual.", "At a charge of −3 the last electron lies on the host, is repelled by the defect, and is bound by less than the conduction-band bottom moves from r²SCAN to HSE06, so that charge isn't counted. At a charge of +4, but for the move of the valence-band top to HSE06's, holes are bound hardly more deeply than in the perfect crystal, if at all, and may lie on the host. So that charge isn't counted. A charge more negative than −1 would be unusual for this defect, and isn't counted. Its last electrons may be trapped on the host's atoms beside it. Whether a charge more positive than +3 is stable isn't known, since that turns on an energy that this method can't give. Whether a charge more negative than −1 is stable isn't known, since that turns on an energy that this method can't give.", "These numbers aren't settled, and are only for information. With the Fermi level at the valence-band top, the formation energy came out at −2.40 eV at a charge of +5, −2.19 eV at +4, 10.88 eV at −2 and 15.64 eV at −3. Counted from the valence-band top, the runs put the level (+5/+4) at 0.21 eV, the level (+4/+3) at 0.33 eV, the level (−1/−2) at 4.49 eV and the level (−2/−3) at 4.77 eV.", "With the Fermi level less than 0.62 eV above the valence-band top its energy is below zero, so it would form until it had pushed the Fermi level back.", "HSE06 often makes so wide a gap too narrow, by a few tenths of an eV or, in the widest, by over 2 eV, so levels may lie further from one edge or both than is given, and one just inside the true gap may be missed. The edges' error also passes into the formation energies of charged states, and of those with a shallow or localised carrier.", "The chemical potentials rest on energies at 0 K in r²SCAN, by our DFT code, of the elements, the host and any competing phases, each relaxed within its symmetry and searched for lower magnetic states in small cells. Those phases were picked from lists of known and predicted crystals by earlier calculations and learned potentials' estimates, so one may have been missed. Unmeasured cells that seem to be only the host with a little of the guest weren't counted.", "At a charge of −1 it has pushed one O so far that it may have taken that atom's site, and left that atom as the interstitial. The two may then cost less apart."], "on HSE06": ["Our DFT code then relaxed the perfect cell and eleven of the defect's structures in HSE06, on the same lattice. The perfect cell's atoms moved by up to 0.01 Å, which gained 0.01 eV, and the defect's structures were given the same moves beforehand. The valence-band top and the gap of 4.94 eV are HSE06's by our DFT code for the crystal's own cell, whose atoms were relaxed likewise, but on a k-mesh and with its symmetry kept. That widened the gap by 0.02 eV.", "The study in r²SCAN has these doubts. At a charge of −3 the last electron lies on the host, is repelled by the defect, and is bound by less than the conduction-band bottom moves from r²SCAN to HSE06, so that charge isn't counted. At a charge of +4, but for the move of the valence-band top to HSE06's, holes are bound hardly more deeply than in the perfect crystal, if at all, and may lie on the host. So that charge isn't counted. A charge more negative than −1 would be unusual for this defect, and isn't counted. Its last electrons may be trapped on the host's atoms beside it. Whether a charge more positive than +3 is stable isn't known, since that turns on an energy that this method can't give. Whether a charge more negative than −1 is stable isn't known, since that turns on an energy that this method can't give. The hybrid started only from its structures and what those became in the other hybrid, so a level beside a charge of +4 and −2 isn't settled here either.", "At each structure's end our DFT code searched for a lower electronic state, with the net spin free. The atoms were held in that search, so it can miss a state that is lower only once they have moved. For the states that count it found none more than 0.03 eV lower.", "At a charge of +4 the defect was also relaxed from the structure and spin that it has in DD-RSH-CAM, which gave no clearly lower state that it holds tightly.", "With r²SCAN, VASP also relaxed the states that are stable or nearly so in a larger supercell, of 160 atoms whose images lie 16.1 Å apart, and corrected them likewise. That changed their energies by +0.19 eV at +5, +0.12 eV at +4, +0.05 eV at +3, 0.00 eV at +2, 0.00 eV at +1, −0.01 eV at 0, −0.03 eV at −1, −0.05 eV at −2 and 0.00 eV at −3. HSE06 wasn't run in that cell, and its energies at those charges are given the same changes. Any other charge takes the change of the nearest one that was repeated.", "As the Fermi level rises through the gap, the defect's charge seems to go from +5 to +3, then +1, then −1, then −2, then −3. (+5/+3) isn't settled, and came out 0.28 eV above the valence-band top and 4.66 eV below the conduction-band bottom. It takes more than one electron at once (negative U), and there the charge +4 lies 0.12 eV higher. (+3/+1) lies 1.20 eV above the valence-band top and 3.74 eV below the conduction-band bottom. It takes more than one electron at once (negative U), and there the charge +2 lies 0.41 eV higher. (+1/−1) lies 3.12 eV above the valence-band top and 1.82 eV below the conduction-band bottom. It takes more than one electron at once (negative U), and there the charge 0 lies 0.62 eV higher. (−1/−2) isn't settled, and came out 4.58 eV above the valence-band top and 0.36 eV below the conduction-band bottom. (−2/−3) isn't settled, and came out 4.83 eV above the valence-band top and 0.11 eV below the conduction-band bottom.", "Counting from the valence-band top, the study from r²SCAN's energies, in HSE06's gap of 4.92 eV on r²SCAN's structure, has (+5/+4) at 0.21 eV; (+4/+3) at 0.33 eV; (+3/+1) at 1.15 eV; (+1/−1) at 2.97 eV; (−1/−2) at 4.49 eV; (−2/−3) at 4.77 eV. Not all of that study's levels are settled.", "At a charge of +3, it has 4 O at 2.03 Å. At a charge of +5, it has 6 O at 2.03 Å. At a charge of +1, it has 2 O at 1.98 Å. At a charge of −1, it has 2 O at 2.50 Å and 2 La at 2.79 Å, and one O atom has moved 2.5 Å away from it. At a charge of −2, with one unpaired electron and 76% of the atoms' spin on four La, it has 3 O at 2.54 to 3.08 Å and 3 La at 2.77 to 3.08 Å, and one O atom has moved 2.5 Å away from it.", "The defect's own relaxation in HSE06 gained 0.09 eV at +5, 0.07 eV at +4, 0.05 eV at +3, 0.02 eV at +2, 0.02 eV at +1, 0.02 eV at 0, 0.02 eV at −1, 0.02 eV at −2 and 0.03 eV at −3.", "The following capture's numbers are only for information, and aren't settled, since one of its two states isn't counted as stable. At a charge of +3 the defect can capture an electron from the conduction-band bottom, which frees 3.33 eV. The atoms then move, by 3.0 amu^½ Å in mass-weighted distance, and give 1.59 eV to phonons, so the emission peaks at 1.74 eV. Of that relaxation, 0.32 eV is the correction for the cell's size, mostly for the ions' polarisation beyond it. The motion and its forces are only those within the cell. By the forces that set off that motion, the phonons' mean energy is 61 meV, and so the Huang–Rhys factor is 26. That makes the band 0.74 eV wide at half its height in the cold, and 0.81 eV at 300 K. The two states' parabolas cross 0.48 eV up, which is the classical barrier to capture without light. Any error in HSE06's gap passes into these energies. This capture is at the level (+3/+2), 1.61 eV above the valence-band top and 3.33 eV below the conduction-band bottom. That isn't among the levels above, since the state at a charge of +2 misses being stable by 0.41 eV where it comes nearest. In that state, with one unpaired electron and 36% of the atoms' spin on one Au, it has 6 O at 2.23 to 2.69 Å.", "Where Au has a partly filled d or f shell, its levels are less sure, since its starting structures and spins come from semilocal functionals, and a hybrid too can misplace such a shell. Much of the conduction-band bottom lies on La, whose 4f levels r²SCAN misplaces, so the defect's levels are less sure than usual. That near the valence-band top, and at so high a charge, (+5/+3) may not lie in the gap at all, given the error of the correction for the cell's size. That near the conduction-band bottom, and at so high a charge, (−2/−3) may not lie in the gap at all, given the error of the correction for the cell's size. At a charge of +5 the correction for the cell's size is 2.1 eV. It takes the charge as a point, and hasn't been tested here at so high a charge, so what rests on that state is less sure than usual.", "HSE06 often makes so wide a gap too narrow, by a few tenths of an eV or, in the widest, by over 2 eV, so levels may lie further from one edge or both than is given, and one just inside the true gap may be missed.", "At a charge of −1 and −2 it has pushed one O so far that it may have taken that atom's site, and left that atom as the interstitial. The two may then cost less apart."], "on DD-RSH-CAM": ["Our DFT code then relaxed the perfect cell and eleven of the defect's structures in DD-RSH-CAM, on the same lattice. The perfect cell's atoms moved by up to 0.01 Å, which gained 0.02 eV, and the defect's structures were given the same moves beforehand. The valence-band top and the gap of 6.22 eV are DD-RSH-CAM's by our DFT code for the crystal's own cell, whose atoms were relaxed likewise, but on a k-mesh and with its symmetry kept. That widened the gap by 0.03 eV. DD-RSH-CAM's share of exact exchange falls from 100% at short range to 25% at long range, which is the inverse of the crystal's electronic permittivity, and is half way between at 0.4 Å.", "The study in r²SCAN has these doubts. At a charge of −3 the last electron lies on the host, is repelled by the defect, and is bound by less than the conduction-band bottom moves from r²SCAN to HSE06, so that charge isn't counted. At a charge of +4, but for the move of the valence-band top to HSE06's, holes are bound hardly more deeply than in the perfect crystal, if at all, and may lie on the host. So that charge isn't counted. A charge more negative than −1 would be unusual for this defect, and isn't counted. Its last electrons may be trapped on the host's atoms beside it. Whether a charge more positive than +3 is stable isn't known, since that turns on an energy that this method can't give. Whether a charge more negative than −1 is stable isn't known, since that turns on an energy that this method can't give. The hybrid started only from its structures and what those became in the other hybrid, so a level beside a charge of +4 and −2 isn't settled here either.", "At each structure's end our DFT code searched for a lower electronic state, with the net spin free. The atoms were held in that search, so it can miss a state that is lower only once they have moved. For the states that count it found none more than 0.03 eV lower.", "At a charge of +4 the defect was also relaxed from the structure and spin that it has in HSE06, which gave no clearly lower state that it holds tightly.", "With r²SCAN, VASP also relaxed the states that are stable or nearly so in a larger supercell, of 160 atoms whose images lie 16.1 Å apart, and corrected them likewise. That changed their energies by +0.19 eV at +5, +0.12 eV at +4, +0.05 eV at +3, 0.00 eV at +2, 0.00 eV at +1, −0.01 eV at 0, −0.03 eV at −1, −0.05 eV at −2 and 0.00 eV at −3. DD-RSH-CAM wasn't run in that cell, and its energies at those charges are given the same changes. Any other charge takes the change of the nearest one that was repeated.", "As the Fermi level rises through the gap, the defect's charge seems to go from +5 to +4, then +3, then +1, then −1, then −2, then −3. (+5/+4) isn't settled, and came out 1.03 eV above the valence-band top and 5.19 eV below the conduction-band bottom. (+4/+3) isn't settled, and came out 1.13 eV above the valence-band top and 5.08 eV below the conduction-band bottom. (+3/+1) lies 2.07 eV above the valence-band top and 4.15 eV below the conduction-band bottom. It takes more than one electron at once (negative U), and there the charge +2 lies 0.39 eV higher. (+1/−1) lies 4.06 eV above the valence-band top and 2.16 eV below the conduction-band bottom. It takes more than one electron at once (negative U), and there the charge 0 lies 0.70 eV higher. (−1/−2) isn't settled, and came out 5.50 eV above the valence-band top and 0.72 eV below the conduction-band bottom. (−2/−3) isn't settled, and came out 5.71 eV above the valence-band top and 0.51 eV below the conduction-band bottom.", "Counting from the valence-band top, the study from r²SCAN's energies, in HSE06's gap of 4.9 eV, has (+5/+4) at 0.21 eV; (+4/+3) at 0.33 eV; (+3/+1) at 1.15 eV; (+1/−1) at 2.97 eV; (−1/−2) at 4.49 eV; (−2/−3) at 4.77 eV. That puts (+5/+4) 4.72 eV, (+4/+3) 4.59 eV, (+3/+1) 3.77 eV, (+1/−1) 1.95 eV, (−1/−2) 0.43 eV and (−2/−3) 0.16 eV below HSE06's conduction-band bottom. Not all of that study's levels are settled.", "At a charge of +3, it has 4 O at 2.01 Å. At a charge of +4, with one unpaired electron and 75% of the atoms' spin on one O, it has 4 O at 2.01 Å. At a charge of +5, it has 6 O at 2.00 Å. At a charge of +1, it has 2 O at 1.98 Å. At a charge of −1, it has 2 O at 2.49 Å and 2 La at 2.80 Å, and one O atom has moved 2.5 Å away from it.", "The defect's own relaxation in DD-RSH-CAM gained 0.23 eV at +5, 0.31 eV at +4, 0.12 eV at +3, 0.05 eV at +2, 0.04 eV at +1, 0.02 eV at 0, 0.06 eV at −1, 0.05 eV at −2 and 0.05 eV at −3.", "The following capture's numbers are only for information, and aren't settled, since one of its two states isn't counted as stable. At a charge of +3 the defect can capture an electron from the conduction-band bottom, which frees 3.75 eV. The atoms then move, by 3.0 amu^½ Å in mass-weighted distance, and give 1.76 eV to phonons, so the emission peaks at 1.99 eV. Of that relaxation, 0.32 eV is the correction for the cell's size, mostly for the ions' polarisation beyond it. The motion and its forces are only those within the cell. By the forces that set off that motion, the phonons' mean energy is 65 meV, and so the Huang–Rhys factor is 27. That makes the band 0.80 eV wide at half its height in the cold, and 0.86 eV at 300 K. The two states' parabolas cross 0.56 eV up, which is the classical barrier to capture without light. Any error in DD-RSH-CAM's gap passes into these energies. This capture is at the level (+3/+2), 2.46 eV above the valence-band top and 3.75 eV below the conduction-band bottom. That isn't among the levels above, since the state at a charge of +2 misses being stable by 0.39 eV where it comes nearest. In that state, with one unpaired electron and 89% of the atoms' spin on one Au and four O, it has 6 O at 2.21 to 2.69 Å.", "Where Au has a partly filled d or f shell, its levels are less sure, since its starting structures and spins come from semilocal functionals, and a hybrid too can misplace such a shell. Much of the conduction-band bottom lies on La, whose 4f levels r²SCAN misplaces, so the defect's levels are less sure than usual. At a charge of +5 the correction for the cell's size is 2.1 eV. It takes the charge as a point, and hasn't been tested here at so high a charge, so what rests on that state is less sure than usual.", "In our tests on oxides of Zn, Cd or main-group metals, DD-RSH-CAM's gap was usually wider than the measured one, in nine of them by 0.7 eV on average. So this gap may be too wide, and levels may lie nearer one edge or both than is given.", "The search can miss holes that are trapped on separate anions, and the hybrid was given a further start for them only where its notes say so, on one choice of atoms. So a state with several holes may lie lower than any here, by some tenths of an eV or more, which would move or add levels on the valence band's side.", "No charge more positive than +5 was calculated, though it may reach one, so a level may be missing, and the formation energy too high.", "At a charge of −1 it has pushed one O so far that it may have taken that atom's site, and left that atom as the interstitial. The two may then cost less apart."]}, "run_times": ["HSE06 single point, with a search for lower states, in our DFT code (80 atoms): 20 s on one H100.", "HSE06 relaxation, with a search for lower states, in our DFT code (80 atoms): 20 s on one H100.", "HSE06 band edges of the host in our DFT code (40 atoms): 65 s on 16 vCPUs (Intel Xeon).", "HSE06 relaxation of the host's own cell in our DFT code (40 atoms): 213 s on 8 vCPUs (Intel Xeon).", "HSE06 band edges of the host in our DFT code (40 atoms): 107 s on 8 vCPUs (AMD EPYC).", "HSE06 relaxation, with a search for lower states, in our DFT code, 11 runs (81 atoms): 666 to 4,566 s each on 8 vCPUs (AMD EPYC, Intel Xeon).", "DD-RSH-CAM single point, with a search for lower states, in our DFT code, 2 runs (80 to 81 atoms): 868 to 2,658 s each on 8 vCPUs (AMD EPYC, Intel Xeon).", "DD-RSH-CAM relaxation, with a search for lower states, in our DFT code, 12 runs (80 to 81 atoms): 792 to 19,764 s each on 8 vCPUs (AMD EPYC, Intel Xeon).", "DD-RSH-CAM band edges of the host in our DFT code (40 atoms): 56 s on 16 vCPUs (AMD EPYC).", "DD-RSH-CAM relaxation of the host's own cell in our DFT code (40 atoms): 200 s on 8 vCPUs (AMD EPYC).", "DD-RSH-CAM band edges of the host in our DFT code (40 atoms): 292 s on 8 vCPUs (Intel Xeon).", "HSE06 single point, with a search for lower states, in our DFT code (81 atoms): 908 s on 8 vCPUs (Intel Xeon).", "HSE06 single point of a reference in our DFT code (1 atoms): 15 s on 8 vCPUs (AMD EPYC).", "r²SCAN single point, with a search for lower states, in our DFT code, 8 runs (80 to 81 atoms): 68 to 562 s each on 8 vCPUs (AMD EPYC, Intel Xeon).", "r²SCAN single point of a reference in our DFT code (1 atoms): 7 s on 8 vCPUs (Intel Xeon).", "G₀W₀ of the host in our DFT code (40 atoms): 53 s on 16 vCPUs (AMD EPYC).", "G₀W₀ of a doped supercell in our DFT code, 4 runs (81 atoms): 138 to 271 s each on 16 vCPUs (AMD EPYC)."]}